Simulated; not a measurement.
{"step": "H2* + Cl* → HCl* + H*", "face": "Mo(321)", "about": "Part of a network of reactions for the thermal atomic layer deposition of Mo on itself. The slab was cut from the crystal at rev-vdW-DF2's lattice (a = 3.149 Å), and is 8.2 Å thick, with its lowest 45% of atoms held. It has narrow (110) terraces, between close-packed steps. In rev-vdW-DF2's tests of this slab with Cl, CO and an adatom, a finer k-mesh than the energies' moved an energy of adsorption by up to 0.02 eV (0.9%), a wider cell (where the site was the same) by 0.010 eV (0.5%), and more held layers by 0.007 eV (0.4%), where the percentages are of those energies' mean size.", "method": "Plane-wave PAW DFT in our DFT code. rev-vdW-DF2 made the structures and vibrations, from starts that learned potentials proposed, and r²SCAN+rVV10, optB88-vdW and RPBE are single points on those structures. optB88-vdW is close kin to rev-vdW-DF2, so their agreement shows little, and RPBE has no dispersion, so it binds large fragments too weakly. A star marks what is adsorbed. Each fragment is alone in its cell on a clean face, where a film that grows is crowded and rough. Energies are electronic, with no zero-point energy unless they say so. The slab is Mo66, with its lowest 30 atoms held, in a cell of 1.11 nm² by 22.5 Å, with a dipole correction. Its k-mesh is 2×2 shifted for structures and 3×3 for energies, which are extrapolated from a Gaussian smearing of 0.2 eV. Each energy had a search for lower electronic states. rev-vdW-DF2's also tested for a magnet, and the other methods have spin only where it found one. Reactants and products are each at their lowest found, and apart, from runs that aren't among those timed here. For a metal complex that any cycle doses, a whole silane, H2, O2, O3 and N2O, that is only among the forms in which it lands from the gas.", "search": "The learned potential PET-MAD began 36 scans and 80 guesses with the bonds half made, and refined the lowest.", "known_errors": ["Against 9 binding energies of H, O and small molecules on Ru, Rh and Ir, derived from measurements, the mean absolute error was 0.33 eV (29% of the mean size) in rev-vdW-DF2, 0.49 (43%) in r²SCAN+rVV10, 0.33 (29%) in optB88-vdW and 0.29 (25%) in RPBE. In rev-vdW-DF2, all of them were too strong. RPBE's error is mostly that of NH₃ and two alkanes, which it binds too weakly or not at all. In rev-vdW-DF2, 7 differences between them of over 0.2 eV (0.61 on average) were 25% off, and 100% had the right sign. So rev-vdW-DF2 missed our pass mark (0.2 eV and 25%, with differences under 50% off and 85% right in sign). Trends between faces are barely tested. No measured case had a halogen, a precursor or a large ligand, or was on Mo or a compound.", "A random 162 steps were searched again on PET-MAD alone, about three times as hard and from another seed. In rev-vdW-DF2 its top was over 0.1 eV lower (about 14% of a typical barrier) in 24, and that much higher in 11. Only 10 of the lower ones were converged saddles that lead to the products, and those were at most 0.5 eV lower.", "As a test of the program alone, VASP made r²SCAN+rVV10 single points on the same structures for 1099 steps of smaller fragments without spin. Its barriers differed from our DFT code's by a mean 0.004 eV (0.6% of their mean size), and by at most 0.03."], "outcome": "Its barrier is unknown, which doesn't show that the step is slow. The search with the potential found no path from these reactants to these products.", "reaction_energy_eV": {"rev-vdW-DF2": 1.69, "r²SCAN+rVV10": 1.78, "optB88-vdW": 1.71, "RPBE": 1.69, "range": "0.09 eV, 5% of their mean size (0.09 eV without RPBE)", "signs": "agree"}, "run_times": ["a search for a fragment's poses with the learned potential PET-MAD (68 atoms): 191 s on 16 vCPUs (AMD EPYC).", "a search for a step's saddles with the learned potential PET-MAD (69 atoms): 674 s on 16 vCPUs (AMD EPYC)."]}